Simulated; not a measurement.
{"formula": "Ba4PtGa4", "space_group": "P4_2/nmc", "property": "Bader charges", "method": {"name": "r²SCAN, with Bader's analysis of the density", "program": "our DFT code", "known_error": "In our tests on over 100 crystals, our DFT code's and VASP's mean charges of an element differed by 0.01 e in the median, and by about 0.3 e at most, in perchlorates, where our DFT code's match a calculation with all the electrons."}, "notes": ["A Bader charge is not an oxidation state: in a salt it's usually smaller, and in an alloy it also counts how the atoms share the space.", "Our own script averages the atoms' charges, and gives any maximum of the density on a bond between two like atoms of a non-metal or metalloid to those atoms.", "Electrons between the atoms, as in an electride, count as an atom's unless the density has a maximum there.", "The values leave out spin–orbit coupling."], "values": {"mean_charges_e": {"Ba": 1.08, "Pt": -1.43, "Ga": -0.72}, "mean_basin_volumes_Å3": {"Ba": 33.4, "Pt": 28.1, "Ga": 32.8}}, "structure": {"origin_choice": 2, "cell": {"a": 9.504, "c": 6.487}, "sites": [["Ba", "8g", 0.25, 0.0431, 0.0808], ["Pt", "2a", 0.75, 0.25, 0.75], ["Ga", "8g", 0.25, 0.6, 0.6081]], "relaxed_in": "r²SCAN", "starting_structure": "a calculated one from the Alexandria database"}, "ground_state": {"method": "r²SCAN", "program": "our DFT code", "energy_above_hull_meV_per_atom": 68, "magnetic_order": "none"}, "run_times": {"this_property": ["Our DFT code, r²SCAN single point with Bader charges (18 atoms, 160 k-points): 14 s on 16 vCPUs (AMD EPYC)."]}}